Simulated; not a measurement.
{"material": "Au3In", "structure_type": "space group Pmmn", "space_group": "Pmmn (59)", "method": "Plane-wave PAW DFT, on a perfect, fully ordered crystal. r²SCAN, PBEsol and RPBE each relaxed it at 0 K within its space group, and searched its primitive cell for a lower electronic or magnetic state. Each keeps its own lattice. The main method is r²SCAN, whose lattice and moments any further method takes, with no such search. Spin–orbit coupling is left out unless it's named. The linearised Boltzmann equation was solved with harmonic phonons and their couplings from density-functional perturbation theory. It leaves out thermal expansion, anharmonicity, defects, and scattering by other electrons or by spins. A mean resistivity is that of the mean conductivity. A mean free path is the Fermi surface's ρλ over the resistivity, unless it's weighted by the current.", "lab_check": "This method missed its lab check. At room temperature the main method differed from the measured phonon-limited resistivities of 10 compounds by a factor of 1.6 on average (7 too low). Studies of one compound can differ by 70%. It differed from 16 less certain values, most of which include defects' resistance, by a factor of 1.9 on average (15 too low).", "conventional_cell_by_method": {"r²SCAN": {"a_A": 4.7311, "b_A": 5.9884, "c_A": 5.192}, "PBEsol": {"a_A": 4.7198, "b_A": 5.8796, "c_A": 5.1584}, "RPBE": {"a_A": 4.8147, "b_A": 6.1138, "c_A": 5.3165}}, "primitive_cell_in_r²SCAN": {"vectors_A": [[4.7311, 0.0, 0.0], [0.0, 5.9884, 0.0], [0.0, 0.0, 5.192]], "fractional_sites": [["Au", 0.0, 0.0, 0.1612], ["Au", 0.5, 0.5, 0.8388], ["Au", 0.0, 0.7516, 0.6652], ["Au", 0.0, 0.2484, 0.6652], ["Au", 0.5, 0.2516, 0.3348], ["Au", 0.5, 0.7484, 0.3348], ["In", 0.0, 0.5, 0.1702], ["In", 0.5, 0.0, 0.8298]]}, "by_method": {"r²SCAN": {"resistivity_uohm_cm": {"295 K": {"along a": 9.26, "along b": 12.0, "along c": 12.6, "mean": 11.1}, "373 K": {"along a": 11.8, "along b": 15.2, "along c": 15.9, "mean": 14.0}, "673 K": {"along a": 21.3, "along b": 27.6, "along c": 28.9, "mean": 25.5}}, "at_295_K": {"mean_free_path_nm": {"along a": 9.07, "along b": 7.76, "along c": 8.58}, "current_weighted_mean_free_path_nm": {"along a": 9.55, "along b": 8.31, "along c": 9.02}}, "on_the_0_K_Fermi_surface": {"electron_phonon_coupling": 0.608, "transport_coupling": {"along a": 0.65, "along b": 0.696, "along c": 0.633}, "log_mean_phonon_meV": 5.64, "squared_plasma_energy_eV2": {"along a": 82.1, "along b": 67.3, "along c": 59.3}}}, "PBEsol": {"resistivity_uohm_cm": {"295 K": {"along a": 7.38, "along b": 10.2, "along c": 10.6, "mean": 9.15}, "373 K": {"along a": 9.35, "along b": 13.0, "along c": 13.4, "mean": 11.6}, "673 K": {"along a": 16.9, "along b": 23.5, "along c": 24.4, "mean": 21.0}}, "at_295_K": {"mean_free_path_nm": {"along a": 11.2, "along b": 9.09, "along c": 10.3}, "current_weighted_mean_free_path_nm": {"along a": 11.8, "along b": 9.91, "along c": 11.0}}, "on_the_0_K_Fermi_surface": {"electron_phonon_coupling": 0.472, "transport_coupling": {"along a": 0.492, "along b": 0.541, "along c": 0.492}, "log_mean_phonon_meV": 6.62, "squared_plasma_energy_eV2": {"along a": 78.0, "along b": 61.0, "along c": 54.3}}}, "RPBE": {"resistivity_uohm_cm": {"295 K": {"along a": 11.1, "along b": 14.4, "along c": 15.8, "mean": 13.5}, "373 K": {"along a": 14.0, "along b": 18.2, "along c": 20.0, "mean": 17.0}, "673 K": {"along a": 25.4, "along b": 32.9, "along c": 36.2, "mean": 30.8}}, "at_295_K": {"mean_free_path_nm": {"along a": 7.54, "along b": 6.57, "along c": 7.41}, "current_weighted_mean_free_path_nm": {"along a": 7.92, "along b": 7.01, "along c": 7.77}}, "on_the_0_K_Fermi_surface": {"electron_phonon_coupling": 0.68, "transport_coupling": {"along a": 0.728, "along b": 0.771, "along c": 0.698}, "log_mean_phonon_meV": 4.97, "squared_plasma_energy_eV2": {"along a": 76.5, "along b": 61.9, "along c": 51.6}}}, "r²SCAN with spin–orbit coupling": {"resistivity_uohm_cm": {"295 K": {"along a": 11.5, "along b": 15.8, "along c": 15.8, "mean": 14.1}, "373 K": {"along a": 14.6, "along b": 20.1, "along c": 20.1, "mean": 17.9}, "673 K": {"along a": 26.4, "along b": 36.5, "along c": 36.6, "mean": 32.4}}, "at_295_K": {"mean_free_path_nm": {"along a": 7.54, "along b": 6.3, "along c": 7.05}, "current_weighted_mean_free_path_nm": {"along a": 8.02, "along b": 6.85, "along c": 7.49}}, "on_the_0_K_Fermi_surface": {"electron_phonon_coupling": 0.688, "transport_coupling": {"along a": 0.729, "along b": 0.796, "along c": 0.716}, "log_mean_phonon_meV": 5.24, "squared_plasma_energy_eV2": {"along a": 74.0, "along b": 58.1, "along c": 53.2}}}}, "mean_resistivity_at_295_K": {"range_across_methods_as_percent_of_their_mean": 41.0, "over_copper's_in_the_same_functional": {"r²SCAN": 6.68, "PBEsol": 5.65, "RPBE": 7.21, "r²SCAN with spin–orbit coupling": 8.49}}, "convergence_in_r²SCAN_at_295_K": {"meshes": {"electrons": [12, 9, 12], "phonons": [3, 3, 3], "scattering": [12, 12, 12]}, "compared_with": "only a scattering mesh of half the divisions", "largest_change_of_the_resistivity_along_an_axis_percent": -0.4}, "run_times": ["r²SCAN relaxation of the crystal, with a search for lower electronic states, in the DFT code (8 atoms): 128 s on 32 vCPUs (AMD EPYC).", "PBEsol relaxation of the crystal, with a search for lower electronic states, in the DFT code (8 atoms): 122 s on 32 vCPUs (AMD EPYC).", "RPBE relaxation of the crystal, with a search for lower electronic states, in the DFT code (8 atoms): 169 s on 32 vCPUs (Intel Xeon).", "r²SCAN phonons and phonon-limited resistivity, in the DFT code (8 atoms): 2,395 s on 32 vCPUs (AMD EPYC 9755).", "PBEsol phonons and phonon-limited resistivity, in the DFT code (8 atoms): 1,199 s on 32 vCPUs (Intel Xeon).", "RPBE phonons and phonon-limited resistivity, in the DFT code, 2 runs (8 atoms): 1,049 to 1,293 s each on 32 vCPUs (AMD EPYC).", "r²SCAN with spin–orbit coupling phonons and phonon-limited resistivity, in the DFT code (8 atoms): 11,694 s on 32 vCPUs (AMD EPYC).", "r²SCAN phonons and phonon-limited resistivity, in the DFT code (8 atoms): 137 s on one H100.", "PBEsol phonons and phonon-limited resistivity, in the DFT code (8 atoms): 86 s on one H100.", "r²SCAN with spin–orbit coupling phonons and phonon-limited resistivity, in the DFT code (8 atoms): 598 s on one H100."]}